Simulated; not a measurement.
{"formula": "DyMnO3", "space_group": "Pnma", "property": "band gap and magnetic moments under pressure", "method": {"name": "r²SCAN+U (U = 1.7 eV on Mn), from cells of slightly less and more volume with the shape and atoms relaxed, at 0 K", "program": "our DFT code", "known_error": "In our tests of r²SCAN on nine mostly stiff crystals without moments, the gap's dE/d ln V was on average 1.0 eV from the measured one and its dE/dP 7 meV per GPa, though a soft crystal's error per GPa can be many times that, and those tests say nothing of a magnet's slopes; none of those tests used our PAW files with 4f in the core."}, "notes": ["With 4f held in the core, the band edges are those of the other electrons, and the real crystal may have a 4f level between them.", "The remaining notes are on the crystal's structure and ground state.", "Dy is calculated as trivalent, with its 4f electrons held in the core, so their moment and levels are left out. Its PAW file is pslibrary's, regenerated with an added f projector that was set by agreement with VASP.", "In our tests on oxides, the gap in r²SCAN with a U missed measured ones by 0.5 eV on average, and was about as often too wide as too narrow.", "r²SCAN+U can choose the wrong magnetic order, or give one to a crystal that really has none."], "values": {"gap_slope_with_pressure_meV_per_GPa": -26.3, "gap_slope_with_log_volume_eV": 4.61, "least_direct_gap_slope_with_log_volume_eV": 4.6, "log_moment_slope_with_log_volume": 0.16, "hydrostatic_bulk_modulus_GPa": 175}, "measured": ["The measured bulk modulus is 170 GPa, at room temperature, by x-ray diffraction under pressure, on a powder (Mota et al., arXiv:1402.6987, 2014).", "A bulk modulus that is fitted to volumes under pressure depends on how fast the fit lets it rise with pressure, and can be off by several per cent. At room temperature it also tends to lie below its value at 0 K.", "Measured: bulk modulus 192 GPa (orthorhombic, synchrotron XRD).", "Measured: bulk modulus 170 GPa (orthorhombic perovskite, 300 K, synchrotron powder XRD in diamond anvil cell)."], "structure": {"cell": {"a": 5.83, "b": 7.379, "c": 5.264}, "sites": [["Dy", "4c", 0.0841, 0.25, 0.4814], ["Mn", "4a", 0, 0, 0], ["O", "4c", 0.4609, 0.25, 0.6152], ["O", "8d", 0.1733, 0.5546, 0.7014]], "relaxed_in": "r²SCAN+U (U = 1.7 eV on Mn)", "starting_structure": "a measured one from the Crystallography Open Database"}, "ground_state": {"method": "r²SCAN+U", "program": "our DFT code", "energy_above_hull_meV_per_atom": 0, "band_gap_eV": 0.53, "magnetic_order_without_4f_moments": "ferromagnetic"}, "notes_on_the_results": {"notes": ["With 2% less and more volume (steps of 0.02 in ln V), and the shape and atoms relaxed, in the same magnetic order, the pressure changes by +3.69 and −3.31 GPa, which is a bulk modulus of 175 GPa. Each 1% of volume changes a by 0.43%, b by 0.21% and c by 0.36%.", "The r²SCAN+U gap changes by −92 meV when squeezed and by +92 meV when stretched, so dE/d ln V is 4.61 eV and dE/dP is −26.3 meV per GPa.", "The gap stays direct, so the least direct gap has nearly the same slope.", "The integral of the spin density's size, which is 0.84 μB per atom, changes by −0.32% when squeezed and by +0.33% when stretched, so d ln m/d ln V is 0.16. The net moment doesn't change.", "The remaining notes are on the crystal's structure and ground state.", "The gap depends on the magnetic order: on the k-points of the final runs in r²SCAN+U, an order with opposed spins at +4.0 meV per Mn has a gap about 0.9 eV wider than the given order's."]}, "run_times": {"this_property": ["Our DFT code, r²SCAN+U relaxation in a fixed cell, 6 runs (20 atoms, 180 k-points, spin-polarised): from 19 s (1 step) to 57 s (4 steps) on 16 vCPUs, summing to 3.6 min.", "Our DFT code, r²SCAN+U single point with band energies, 3 runs (20 atoms, 180 k-points, bands at 57 k-points, spin-polarised): 18 to 31 s each on 16 vCPUs, summing to 73 s.", "Together these used 78 vCPU-minutes."]}}